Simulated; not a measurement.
{"formula": "MgB12C2", "space_group": "Imma", "property": "point defect", "of": {"defect": "interstitial H"}, "method": {"name": "r²SCAN supercell at one k-point, searched from several starting structures in PBEsol, corrected for its size, and set against HSE06's band edges", "program": "VASP 6.6.1, with our DFT code for the band edges and the permittivity, and pydefect 0.10.1 for the correction"}, "notes": ["H₂ is taken as no richer than at 1000 K and 1 bar, and all else is at 0 K.", "Only its likeliest places were calculated, so a lower one may have been missed. Only the nearest neighbours are listed, so longer bonds may be left out. HSE06 often makes so wide a gap too narrow, by a few tenths of an eV or, in the widest, by over 2 eV, so levels may lie further from one edge or both than is given, and one just inside the true gap may be missed. The edges' error also passes into the formation energies of charged states, and of those with a shallow or localised carrier.", "The remaining notes are on the crystal's structure and ground state.", "The gap in r²SCAN is typically 20 to 30% too narrow, by our tests."], "structure": {"cell": {"a": 5.603, "b": 9.802, "c": 7.916}, "sites": [["Mg", "4e", 0, 0.25, 0.1379], ["B", "8h", 0, 0.0936, 0.6814], ["B", "8h", 0, 0.1671, 0.4794], ["B", "16j", 0.1615, 0.0641, 0.3396], ["B", "16j", 0.2396, 0.085, 0.948], ["C", "8h", 0, 0.1619, 0.871]], "relaxed_in": "r²SCAN", "starting_structure": "a calculated one from the Materials Project"}, "values": {"host_band_gap_eV": 2.94, "stable_charges": [1, 0, -1], "transition_levels": [{"charges": "+1/0", "above_valence_band_eV": 1.56, "below_conduction_band_eV": 1.38}, {"charges": "0/-1", "above_valence_band_eV": 2.67, "below_conduction_band_eV": 0.27}], "formation_energy_with_fermi_level_at_valence_band_top_eV": {"+1": 0.53, "0": 2.09, "-1": 4.76}, "formation_energy_with_fermi_level_in_mid_gap_eV": 2.0, "growth_for_these_energies": {"favours_the_defect": "most", "chemical_potentials_from_elements_at_0_K_eV": {"H": -0.71}, "in_equilibrium_with": ["H₂ gas at 1000 K and 1 bar"]}, "unpaired_electrons": {"+1": 0, "0": 1, "-1": 0}, "capture_of_a_carrier": {"charge_before": 0, "captures": "hole", "zero_phonon_line_eV": 1.56, "relaxation_energy_eV": 0.28, "mean_phonon_energy_meV": 74, "huang_rhys_factor": null, "classical_barrier_to_nonradiative_capture_eV": null, "emission_peak_if_radiative_eV": 1.29, "emission_width_at_300_K_eV": 0.36}}, "ground_state": {"method": "r²SCAN", "program": "our DFT code", "energy_above_hull_meV_per_atom": 0, "magnetic_order": "none"}, "notes_on_the_results": {"notes": ["Charges from +1 to −1 were calculated, in a supercell of 120 atoms whose images lie 9.7 Å apart. There, at one mean-value k-point, away from Γ, VASP relaxed a range of defect structures with PBEsol, and then, with r²SCAN, the best at each charge that the defect held. A relaxation stops, often at its first step in the second functional, once it is predicted to gain under 4 meV more in the first or 8 meV in the second, and that gain is counted. One that runs out of steps may have up to 50 meV left. The size correction (after Kumagai and Oba) uses a static permittivity of 10.1 to 14.4 by axis.", "Aligned by the mean electrostatic potential, HSE06's valence-band top lies 0.50 eV below r²SCAN's, and its conduction-band bottom 0.03 eV above r²SCAN's, whose gap is 2.40 eV with the supercell's settings. Unless it is said below, a deep level stays put while those edges move, so its depth changes by that edge's shift.", "At a charge of +1, it has 2 C at 1.25 Å. At a charge of 0, with one unpaired electron and 64% of the atoms' spin on two C, it has 2 C at 1.25 Å. At a charge of −1, it has 2 C at 1.26 to 1.29 Å.", "At a charge of 0 the defect can capture a hole from the valence-band top, which frees 1.56 eV. The atoms then move, and give 0.28 eV to phonons, so the emission peaks at 1.29 eV. Of that relaxation, 0.08 eV is the correction for the cell's size, mostly for the ions' polarisation beyond it. The motion and its forces are only those within the cell. By the forces that set off that motion, the phonons' mean energy is 74 meV. That makes the band 0.34 eV wide at half its height in the cold, and 0.36 eV at 300 K. The classical barrier to capture and the Huang–Rhys factor are too sensitive to the small forces that were left on the initial structure to be given. Any error in HSE06's gap passes into these energies. Stiff modes rule the phonons' mean energy, so a Huang–Rhys factor made from it would be a lower bound. In our tests in GaN, this method's emission peaks were 0.15 to 0.9 eV too low.", "The best structure at a charge of +1 came from the search for a trapped electron, one of whose distortions stays when the electron is taken out. That search wasn't made again from the new structure, so a lower state at a charge of 0 isn't ruled out. Each of those new best structures, as PBEsol had it, was also relaxed at the charges beside its own, which gave a new or lower structure at charges of 0 and −1. Such a structure was kept in place of the first search's only if r²SCAN put it over 0.05 eV lower, both with and without the size correction and the band edges' moves.", "H is bonded at −1 as it is at +1, so it isn't a hydride there, and the two electrons are on the host."], "on_the_method": {"known_error": "This sort of defect wasn't checked systematically, but donors' levels deeper than 0.1 eV were 0.4 eV from measured ones on average, and anion vacancies' 0.6 eV; formation energies were 0.5 eV off for Schottky and Frenkel pairs, nearly all in halides, and a like calculation of neutral oxygen vacancies was 0.8 eV off."}}, "run_times": {"this_property": ["Our DFT code, r²SCAN single point (30 atoms, 45 k-points): 6 s on 4 vCPUs (AMD EPYC).", "Our DFT code, HSE06 single point with band energies (30 atoms, 45 k-points, bands at 8 k-points): 70 s on 16 vCPUs (AMD EPYC).", "Our DFT code, r²SCAN single point with band energies (30 atoms, 75 k-points, bands at 4 k-points): 7 s on 4 vCPUs (AMD EPYC).", "Our DFT code, r²SCAN DFPT Γ-point phonons, permittivity and Born charges with their ground state (30 atoms, 75 k-points, further k-points of its own for the field's response): 52 s on 16 vCPUs (AMD EPYC).", "pydefect, finite-size charge corrections, 23 runs: 2 to 4 s each on 4 vCPUs, summing to 71 s.", "Its runs, timed or not, include those on the perfect crystal, and any on an element, but not those behind its hull of competing phases."]}}